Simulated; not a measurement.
{"formula": "FeSb2S4", "space_group": "Pnma", "property": "relaxed structure and ground state", "method": {"name": "LDA", "program": "dft", "in_general": "The crystal is relaxed with density functional theory in a plane-wave PAW code, using LDA, the local density approximation, with spin. DFT starts from a learned potential's guess (PET-MAD or PET-OMat) where that lies near the starting structure, and from the starting structure too where the guess goes far. A few collinear magnetic orders are tried wherever a moment survives, and the relaxation keeps the starting symmetry unless such an order lowers it. All this is at 0 K, for perfectly ordered crystals, without zero-point energy, spin–orbit coupling, a Hubbard U or long-range dispersion forces.", "caveats": ["Its PAW files were made for PBE, and in tests two programs' LDA formation energies typically differed by 0.01 eV per atom, and by 0.02 in oxides."]}, "values": {"volume_Å3_per_atom": 18.44, "density_g_per_cm3": 5.5, "formation_energy_eV_per_atom": -0.337, "band_gap_eV": 0.06, "least_direct_gap_eV": 0.4, "magnetic_order": "none"}, "structure": {"cell": {"a": 10.915, "b": 3.564, "c": 13.275}, "sites": [["Fe", "4c", 0.166, 0.25, 0.1587], ["Sb", "4c", 0.0328, 0.25, 0.6057], ["Sb", "4c", 0.3499, 0.25, 0.4136], ["S", "4c", 0.0966, 0.25, 0.3106], ["S", "4c", 0.2194, 0.25, 0.7155], ["S", "4c", 0.2676, 0.25, 0.0147], ["S", "4c", 0.44, 0.25, 0.5973]], "relaxed_in": "LDA", "starting_structure": "a measured one from the Crystallography Open Database", "before_relaxation": {"space_group": "Pnma", "cell": {"a": 11.401, "b": 3.758, "c": 14.148}, "sites": [["Fe", "4c", 0.1834, 0.25, 0.1652], ["Sb", "4c", 0.0388, 0.25, 0.6145], ["Sb", "4c", 0.3554, 0.25, 0.4371], ["S", "4c", 0.078, 0.25, 0.3158], ["S", "4c", 0.1955, 0.25, 0.7298], ["S", "4c", 0.2764, 0.25, 0.0055], ["S", "4c", 0.4506, 0.25, 0.5954]]}}, "measured": ["Measured at an unlisted temperature: a = 11.401 Å, b = 3.758 Å and c = 14.148 Å (Lemoine et al., Acta Crystallographica C, 1991; COD 9011372). The relaxed volume is 14.8% smaller. In the measured cell, the relaxed fractional coordinates put the farthest atom 0.34 Å from its measured place. One Fe atom's 6 nearest S in the measured crystal lie at a mean of 2.53 Å, and in the relaxed one the same atoms lie at a mean of 2.25 Å. Either the calculation or the measurement may be at fault, since published coordinates are often much less sure than the cell."], "notes_on_the_results": {"notes": ["Relaxed FeSb₂S₄: space group Pnma, 28 atoms in the primitive cell, 18.44 Å³ per atom, 5.50 g/cm³", "Neighbours: Fe has 6 S at 2.15 to 2.30 Å [FeS₆ octahedron, angles 78 to 103°]. Sb1 has 6 S (3 at 2.50 to 2.53 and 3 at 3.06 to 3.31 Å) [SbS₃ trigonal pyramid]. Sb2 has 8 S at 2.57 to 3.27 Å. S1 has 1 Fe at 2.15 Å and 3 Sb (2 at 2.53 and 1 at 3.08 Å). S2 has 2 Fe at 2.30 Å and 3 Sb (1 at 2.50 and 2 at 3.27 Å). S3 has 1 Fe at 2.21 Å and 5 Sb (2 at 2.57, 2 at 3.06 and 1 at 3.31 Å). S4 has 2 Fe at 2.28 Å (103° apart) and 3 Sb (1 at 2.63 and 2 at 2.91 Å). The shortest Sb–Sb distance is 3.40 Å, Fe–Fe 3.56 Å and Fe–Sb 3.58 Å.", "Formation energy: −0.337 eV per atom, from hcp Fe (space group P6_3/mmc; LDA puts this form 160 meV per atom lower than bcc Fe), rhombohedral Sb (space group R-3m) and orthorhombic S₈ (space group Fddd).", "Magnetism: no moments. No lower state came from starting with parallel or opposed spins.", "Band gap (LDA): 0.06 eV, indirect, from Γ to a point near k = (0.37, 0.47, 0.04). The least direct gap is 0.40 eV, at a point near k = (0, 0.06, 0). Here k is in the reciprocal axes of the conventional cell."]}, "run_times": {"this_calculation": ["The learned potential PET-OMat, first guess at the structure, which DFT may not use (28 atoms): 8 s on 4 vCPUs (Intel Xeon).", "LDA single point, 3 runs (28 atoms): from 14 s (72 k-points, light settings) to 26 s (96 k-points) on 4 vCPUs (AMD EPYC), summing to 66 s.", "LDA single point, 13 runs (spin-polarised, light settings): from 10 s (28 atoms, 72 k-points) to 38 s (28 atoms, 56 k-points) on 16 vCPUs, summing to 5.0 min.", "LDA relaxation, 4 runs (28 atoms): from 16 s (84 k-points, 5 steps) to 75 s (64 k-points, spin-polarised, 12 steps) on 16 vCPUs (AMD EPYC), summing to 2.8 min.", "LDA single point with band energies, 2 runs (28 atoms, 108 k-points): 11 s (bands at 21 k-points) and 25 s (bands at 118 k-points) on 16 vCPUs (AMD EPYC).", "Together these used 2.3 vCPU-hours."]}}